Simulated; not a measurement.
{"film": "amorphous In–Zn oxide (In:Zn = 1:1)", "defect": "one added H", "series": "Added H atoms in amorphous In–Zn oxide (In:Zn = 1:1), from site to site", "method": "Plane-wave PAW DFT in our DFT code, at the one k-point (¼, ¼, ¼) and at the film's own fixed lattice. r²SCAN found the structures, with the middle of a smooth cutoff at 330 eV in the searches and then at 540 eV. HSE06, DD-PBE0 and HISS are single points at those structures, at 510 eV. DD-PBE0 has 1/ε∞ = 0.248 of exact exchange, by the film's calculated ε∞, and HISS is a double range-separated hybrid. An even number of electrons was relaxed without spin, and then tested for a lower magnetic state in r²SCAN, but in the hybrids only at saddles with a narrow gap. \"HSE06, relaxed\" is no single point, but has each structure converged again in HSE06. At each charge DFT relaxed starting structures about the site, and for a full shell that stayed there a learned potential proposed more. The lowest form at the site was taken, which needn't be the lowest in the cell. Where hops were searched, it then settled, step by step, into any lower minimum that it reaches with its electrons kept, either over less than 0.2 eV or, if that minimum is no hop away, by a way no higher than its lowest hop. Values are for the settled form unless they say otherwise. H was searched throughout one sphere, of radius 3.5 Å about an O, so its forms lie at different places. At +1 it's a hydroxyl. At −1 it was searched as H⁻ on metal, and separately as a hydroxyl beside two electrons that metals trap within 4.2 Å of the H, and a level takes the lower of those in each method unless it says otherwise. That second search mostly began by drawing two metals together as the O between them made way. It had no learned potential, hops or settling, so how fast its form arises is unknown, and charge 0 wasn't started from it. A hop moves an O or H by over 1.5 Å to another site, or changes what an H is bonded to. It keeps any trapped electrons at every minimum and saddle on its way, and in r²SCAN has a barrier back of at least 0.15 eV. Its barrier is r²SCAN's highest saddle over the start, with no zero-point energy or correction for images. Where it has several, those within 0.1 eV of that one were tested too, and some lower ones, as where its prefactor is large. Its rate adds the waiting time over any of them that lengthens the wait by a quarter or more in some method. An untested one may still be the slowest. A rate is along that one way, and counts no time in any minimum but the start. A hop's end may fall further. A single hop may be undone, so these aren't the activation energies of diffusion. Climbing-image nudged elastic bands (NEBs) ran towards the likeliest neighbouring minima. A saddle was sought at each hump, and any that converged was relaxed down both sides, until saddles, or NEBs with no hump, joined the two ends, or a few rounds had run. The lowest hops found are given, with each sort of end in turn. Rates are from harmonic transition-state theory with quantum modes and no thermal expansion, times Skodje and Truhlar's tunnelling factor for a parabolic barrier. A prefactor is one saddle's rate divided by exp(−barrier/kT), so it includes the zero-point energy, which the barrier leaves out. Every method's rate has r²SCAN's prefactor, in which any other mode within 15 cm⁻¹ of zero counts as 15. The modes are the whole cell's, at the lower cutoff. Structures and charges are r²SCAN's. In, Ga and Zn count as bonded to O within 2.65, 2.35 and 2.5 Å, and to H within 2.45, 2.2 and 2.25. A bond to O is broken or made if it passes that by 0.15 Å on both sides. Coordinates are in Å from the O, the vacant site, the H or the middle of two H.", "film's_making": "The film is modelled by 7 cubic, periodic and stoichiometric cells of 162 atoms, with no surface and no hydrogen of their own. A learned potential cooled each from a melt, at 10 K/ps from 1,900 to 700 K, at no pressure. 5 more of this film's cells were dropped for beginning to crystallise. r²SCAN relaxed the cells to zero pressure, though a cube keeps a shear stress of about 1 GPa, and aged them: it put a vacancy (neutral, and +2) or a proton at each O, or a hydride beside each metal atom, relaxed, undid that and relaxed again, and kept any form that was over 0.04 eV lower with no O–O or metal–metal bond. A wider search can still find lower ones. A sputtered or ALD film isn't made so, and its structure may differ.", "known_errors": "At 34 sites r²SCAN's search was repeated with twice the effort and another seed. Of their 50 lowest barriers, 37 stayed within 0.05 eV. The rest moved by a median of 24%, and three several-fold, mostly as the defect began in another form. At the full cutoff and with opposite finite differences, 12 hops' r²SCAN prefactors moved by 0.08 of a decade (root mean square; 20%), but the harmonic approximation itself wasn't tested. Converged again in cells eight times as large, in r²SCAN at the lower cutoff, 61 barriers moved by 0.10 eV (root mean square; 12% of their mean), and most where the defect rearranges the film widely. Nine more had saddles whose filled level lay over r²SCAN's conduction edge or within 0.3 eV of it, and at least four of those ionised. Even with their electrons kept at the defect, the nine fell by 25% on average (17% in HSE06 at those structures), and two by over 75%. At the same structures, 31 r²SCAN barriers differed in VASP by 0.05 eV (root mean square; 6%). Against the RPA at the same structures, 36 barriers of defects with H were on average 12% lower in r²SCAN, and 7 to 8% in HSE06 and DD-PBE0, while HISS's scattered by 12%. For 24 of bare vacancies, the root mean square difference was 5% in HSE06 and DD-PBE0, 10% in r²SCAN and 14% in HISS. ", "lab_check": "We found no measurement of single hops in a film, or of H⁻'s, so only H⁺'s long-range diffusion was tested. For H⁺ in crystalline In₂O₃, HSE06's diffusivity at 450 °C was 6 times the measured one, within our bar of 30 times, but its activation energy was 44% (0.21 eV) too high, which misses our bar of 25%. In amorphous InGaZnO₄, HSE06's diffusivity (a geometric mean of eight cells) was off from four measured ones by a factor of 12 (from the logarithms' root mean square), within the bar of 30, being about 12 times too low at 100 °C and 19 times too high at 400. Its activation energy was 54% (0.44 eV) over the slope through those four, which misses the bar of 25%, and the other methods' were 46 to 68% over. The search was widened after the first comparison, in which HSE06 had a factor of 14 and 61%. The four are from one study, by way of a later paper's figure, of films rich in H whose ratio we took to be 1:1:1, and don't lie on one line: deuterium's slope up to 200 °C is 0.89 eV, and H's from 300 °C is 1.29. In crystalline ZnO, where we set no bar as measured slopes disagree, HSE06's diffusivity at 300 °C was about 85 times two measured ones, which traps may lower. Models of films' anneals and transistors' drift that were built on like calculations have missed their tests against measurements.", "cell": {"atoms": "In36 Zn36 O90", "side_Å": 12.76, "film's_density_g/cm³": 6.32}, "site": "cell 4, site 126, an O that was chosen at random, apart from its cell's others", "charges": [{"charge": "+1", "start": {"hydrogen_is": "a hydroxyl", "hydrogen": [{"nearest_O_Å": 0.993, "next_O_Å": 1.68, "between_those_O_Å": 2.65, "nearest_O's_metals": "In at 2.15 Å (6 O), In at 2.18 Å (6 O), In at 2.54 Å (6 O)", "Bader_charge_e": 0.62}]}, "search": "16 relaxations at neighbouring places, 32 NEBs and 37 saddles", "hops": [{"hop": "the proton moves to another O", "saddles_on_the_way": 1, "H_moves_Å": [1.91], "film's_change": {"furthest_move": "Zn by 0.66 Å", "move_over_0.5_Å": "1 Zn and 1 In", "bonds_broken": "1 In–O and 1 Zn–O", "bonds_made": "1 In–O and 1 Zn–O"}, "saddle": {"its_unstable_mode_moves_most": "H", "hydrogen": [{"nearest_O_Å": 1.246, "next_O_Å": 1.25, "between_those_O_Å": 2.49, "nearest_O's_metals": "In at 2.10 Å (6 O), In at 2.26 Å (7 O), In at 2.40 Å (6 O)", "Bader_charge_e": 0.6}], "atoms_within_3.5_Å_of_the_moving_H_xyz": "H 0.00 0.00 0.00; O 0.42 -1.16 -0.16; O -0.32 1.20 0.08; In 1.53 -0.50 -1.81; O -0.72 -0.02 -2.33; In 0.14 0.92 2.29; O 2.10 0.89 1.39; O -0.92 -0.87 2.35; In -1.59 -1.77 -1.33; In -1.96 1.53 -1.29; O -2.82 -0.37 -0.34; In 1.39 2.58 -0.04; O 1.83 1.71 -1.99; In 0.86 -3.37 -0.02; In -2.91 -0.25 1.88", "imaginary_wavenumber_cm⁻¹": 1181}, "end": {"hydrogen_is": "a hydroxyl", "hydrogen": [{"nearest_O_Å": 0.977, "next_O_Å": 2.04, "between_those_O_Å": 2.99, "nearest_O's_metals": "In at 2.19 Å (6 O), In at 2.20 Å (6 O), In at 2.41 Å (6 O)", "Bader_charge_e": 0.58}]}, "end_over_the_start_eV": {"r²SCAN": 0.62, "HSE06": 0.55, "DD-PBE0": 0.56, "HISS": 0.51, "HSE06, relaxed": 0.54}, "barrier_eV": {"r²SCAN": 1.0, "HISS": 1.25, "HSE06, relaxed": 1.09}, "barrier's_range_across_methods": {"eV": 0.25, "percent_of_their_mean": 22}, "zero-point_change_eV": -0.14, "rates": {"100 °C": {"prefactor_THz": 5400.0, "log10_of_the_rate_per_second": {"r²SCAN": 2.2, "HSE06": 0.9, "DD-PBE0": 0.9, "HSE06, relaxed": 1.0}, "range_in_decades": 3.3, "H's_rate_over_D's": 5.7}, "250 °C": {"prefactor_THz": 1200.0, "log10_of_the_rate_per_second": {"HISS": 3.0}, "range_in_decades": 2.4, "H's_rate_over_D's": 3.2}, "400 °C": {"prefactor_THz": 580.0, "log10_of_the_rate_per_second": {"r²SCAN": 7.3}, "range_in_decades": 1.9, "H's_rate_over_D's": 2.4}}}, {"hop": "the proton moves to another O", "saddles_on_the_way": 1, "at_the_highest": "a rearrangement on the way", "H_moves_Å": [3.08], "film's_change": {"furthest_move": "In by 0.47 Å", "bonds_made": "1 In–O"}, "saddle": {"its_unstable_mode_moves_most": "H", "hydrogen": [{"nearest_O_Å": 0.976, "next_O_Å": 2.01, "between_those_O_Å": 2.69, "nearest_O's_metals": "In at 2.14 Å (5 O), In at 2.20 Å (6 O)", "Bader_charge_e": 0.55}], "atoms_within_3.5_Å_of_the_moving_H_xyz": "H 0.00 0.00 0.00; O -0.88 0.41 0.12; O 0.48 -1.35 -1.41; O 1.16 -1.00 1.38; In -1.25 -1.75 -0.11; In 1.51 1.08 1.31; In -0.42 1.60 -1.60; O 1.65 1.40 -0.90; Zn 2.24 -0.54 -1.41; O 0.27 2.77 1.38; O -1.31 -2.04 2.19; O -2.22 -1.40 -2.03", "imaginary_wavenumber_cm⁻¹": 93}, "end": {"hydrogen_is": "a hydroxyl", "hydrogen": [{"nearest_O_Å": 0.982, "next_O_Å": 1.77, "between_those_O_Å": 2.72, "nearest_O's_metals": "Zn at 2.03 Å (4 O), In at 2.08 Å (6 O), In at 2.62 Å (7 O)", "Bader_charge_e": 0.56}]}, "end_over_the_start_eV": {"r²SCAN": 0.81, "HSE06": 0.81, "DD-PBE0": 0.82, "HISS": 0.85, "HSE06, relaxed": 0.8}, "barrier_eV": {"r²SCAN": 1.22, "HSE06": 1.19, "DD-PBE0": 1.19, "HISS": 1.21, "HSE06, relaxed": 1.19}, "barrier's_range_across_methods": {"eV": 0.04, "percent_of_their_mean": 3}, "zero-point_change_eV": 0.03, "rates": {"100 °C": {"prefactor_THz": 0.8, "log10_of_the_rate_per_second": {"r²SCAN": -4.6, "HSE06": -4.1, "DD-PBE0": -4.2, "HSE06, relaxed": -4.2}, "range_in_decades": 0.5, "H's_rate_over_D's": 0.9}, "250 °C": {"prefactor_THz": 1.0, "log10_of_the_rate_per_second": {"r²SCAN": 0.2, "HSE06": 0.6, "DD-PBE0": 0.5, "HISS": 0.3, "HSE06, relaxed": 0.6}, "range_in_decades": 0.4, "H's_rate_over_D's": 0.9}, "400 °C": {"prefactor_THz": 1.2, "log10_of_the_rate_per_second": {"r²SCAN": 2.9, "HSE06": 3.2, "DD-PBE0": 3.2, "HISS": 3.0, "HSE06, relaxed": 3.2}, "range_in_decades": 0.3, "H's_rate_over_D's": 0.9}}}, {"hop": "the proton moves to another O", "saddles_on_the_way": 1, "at_the_highest": "H turns on its O", "H_moves_Å": [2.94], "film's_change": {"furthest_move": "Zn by 1.29 Å", "move_over_0.5_Å": "2 Zn and 1 In", "bonds_broken": "1 In–O and 3 Zn–O", "bonds_made": "1 In–O and 2 Zn–O"}, "saddle": {"its_unstable_mode_moves_most": "H", "hydrogen": [{"nearest_O_Å": 0.964, "next_O_Å": 2.29, "between_those_O_Å": 2.88, "nearest_O's_metals": "In at 2.14 Å (6 O), In at 2.23 Å (6 O), Zn at 2.40 Å (5 O)", "Bader_charge_e": 0.52}], "atoms_within_3.5_Å_of_the_moving_H_xyz": "H 0.00 0.00 0.00; O -0.52 0.61 -0.54; Zn -1.07 -1.71 -0.24; O -1.06 -1.24 1.61; Zn 0.30 -0.03 2.34; In 0.49 2.45 -0.13; O 0.81 -2.40 -0.30; O 1.28 0.01 -2.42; O 0.77 1.85 1.97; In -2.66 1.21 -0.37; O -1.85 -1.56 -1.93; In 2.45 -1.80 0.84; In -0.86 -0.16 -3.10; O 3.24 0.14 0.95; O -1.61 3.01 0.04", "imaginary_wavenumber_cm⁻¹": 387}, "end": {"hydrogen_is": "a hydroxyl", "hydrogen": [{"nearest_O_Å": 0.979, "next_O_Å": 2.15, "between_those_O_Å": 2.95, "nearest_O's_metals": "Zn at 2.03 Å (4 O), In at 2.15 Å (6 O), In at 2.23 Å (6 O)", "Bader_charge_e": 0.58}]}, "end_over_the_start_eV": {"r²SCAN": 0.85, "HSE06": 0.78, "DD-PBE0": 0.79, "HISS": 0.71, "HSE06, relaxed": 0.77}, "barrier_eV": {"r²SCAN": 1.31, "HSE06": 1.29, "DD-PBE0": 1.29, "HISS": 1.24, "HSE06, relaxed": 1.3}, "barrier's_range_across_methods": {"eV": 0.07, "percent_of_their_mean": 5}, "zero-point_change_eV": 0.0, "rates": {"100 °C": {"prefactor_THz": 14.0, "log10_of_the_rate_per_second": {"HSE06": -4.2, "DD-PBE0": -4.3, "HISS": -3.6, "HSE06, relaxed": -4.4}, "range_in_decades": 0.9, "H's_rate_over_D's": 1.3}, "250 °C": {"prefactor_THz": 17.0, "log10_of_the_rate_per_second": {"r²SCAN": 0.6, "HSE06": 0.8, "DD-PBE0": 0.8, "HISS": 1.3, "HSE06, relaxed": 0.7}, "range_in_decades": 0.7, "H's_rate_over_D's": 1.3}, "400 °C": {"prefactor_THz": 19.0, "log10_of_the_rate_per_second": {"r²SCAN": 3.5, "HSE06": 3.6, "DD-PBE0": 3.6, "HISS": 4.0, "HSE06, relaxed": 3.6}, "range_in_decades": 0.5, "H's_rate_over_D's": 1.3}}}]}, {"charge": "−1", "start": {"hydrogen_is": "H on metal", "hydrogen": [{"nearest_O_Å": 2.371, "its_metals": "In at 1.82 Å (5 O), In at 2.04 Å (5 O)", "Bader_charge_e": -0.44}]}, "search": "22 relaxations at neighbouring places, 13 NEBs and 17 saddles", "ionising": "It can give electrons to the conduction band, as it becomes a hydroxyl. In r²SCAN the lowest such way found has its top 0.53 eV over the start. That is only an upper bound, and has no rate, since the band lies well over its true edge at this k-point. That way is lower than any hop that was found at this charge, so in r²SCAN it would probably ionise first.", "hops": [{"hop": "H moves among the metals", "saddles_on_the_way": 1, "H_moves_Å": [3.41], "film's_change": {"furthest_move": "Zn by 0.70 Å", "move_over_0.5_Å": "1 Zn", "bonds_broken": "1 Zn–O", "bonds_made": "1 Zn–O"}, "saddle": {"its_unstable_mode_moves_most": "H", "hydrogen": [{"nearest_O_Å": 2.122, "its_metals": "In at 1.75 Å (4 O), Zn at 1.77 Å (4 O)", "Bader_charge_e": -0.38}], "atoms_within_3.5_Å_of_the_moving_H_xyz": "H 0.00 0.00 0.00; In 1.14 -0.83 -1.04; Zn -0.71 1.61 0.20; O -2.09 -0.25 0.28; O 0.21 1.25 1.97; O 2.34 0.88 -0.27; In -1.26 -0.33 2.31; O -0.56 -1.88 -1.80; O 0.11 2.54 -1.31; In 2.44 0.64 1.70; In -2.01 -2.41 0.05; O 2.08 -2.43 -0.16; Zn 0.37 1.35 -2.94; O 0.05 -2.10 2.55; O 1.91 0.11 -2.87; O -1.53 0.69 -3.02", "imaginary_wavenumber_cm⁻¹": 77}, "end": {"hydrogen_is": "H on metal", "hydrogen": [{"nearest_O_Å": 2.218, "its_metals": "Zn at 1.78 Å (3 O), Zn at 1.81 Å (4 O), In at 1.88 Å (5 O)", "Bader_charge_e": -0.4}]}, "end_over_the_start_eV": {"r²SCAN": 0.42, "HSE06": 0.35, "DD-PBE0": 0.36, "HISS": 0.25, "HSE06, relaxed": 0.35}, "barrier_eV": {"r²SCAN": 0.82, "HSE06": 0.87, "DD-PBE0": 0.87, "HISS": 0.97, "HSE06, relaxed": 0.88}, "barrier's_range_across_methods": {"eV": 0.14, "percent_of_their_mean": 16}, "zero-point_change_eV": -0.04, "rates": {"100 °C": {"prefactor_THz": 26.0, "log10_of_the_rate_per_second": {"HSE06": 1.7, "DD-PBE0": 1.7, "HISS": 0.4, "HSE06, relaxed": 1.6}, "range_in_decades": 1.3, "H's_rate_over_D's": 1.0}, "250 °C": {"prefactor_THz": 24.0, "log10_of_the_rate_per_second": {"HSE06": 5.0, "DD-PBE0": 5.0, "HISS": 4.1, "HSE06, relaxed": 4.9}, "range_in_decades": 1.0, "H's_rate_over_D's": 1.0}, "400 °C": {"prefactor_THz": 23.0, "log10_of_the_rate_per_second": {"HSE06": 6.9, "DD-PBE0": 6.8, "HISS": 6.1, "HSE06, relaxed": 6.8}, "range_in_decades": 0.7, "H's_rate_over_D's": 1.0}}, "notes": ["At the saddle, in r²SCAN, the highest filled level lies over the conduction edge or within 0.3 eV of it, so in a larger cell the band may take its electrons.", "At the end, in r²SCAN, the highest filled level lies over the conduction edge or within 0.3 eV of it, so in a larger cell the band may take its electrons."]}, {"hop": "H moves among the metals", "saddles_on_the_way": 2, "H_moves_Å": [4.77], "film's_change": {"furthest_move": "Zn by 0.51 Å", "move_over_0.5_Å": "1 Zn", "bonds_broken": "1 Zn–O", "bonds_made": "1 Zn–O"}, "saddle": {"its_unstable_mode_moves_most": "H", "hydrogen": [{"nearest_O_Å": 2.173, "its_metals": "In at 1.95 Å (5 O), In at 2.13 Å (5 O), In at 2.34 Å (6 O)", "Bader_charge_e": -0.44}], "atoms_within_3.5_Å_of_the_moving_H_xyz": "H 0.00 0.00 0.00; In 0.57 1.02 -1.55; In 1.00 -1.88 0.14; O -0.31 0.04 2.15; In -2.17 -0.40 -0.79; O 1.80 -0.68 -1.39; O -1.42 1.81 -0.67; O -1.00 -2.20 -0.67; In -1.40 1.69 1.49; O -0.88 0.07 -2.71; O -2.91 0.04 1.27; O 2.33 -1.47 1.70; O 1.86 2.62 -1.09", "imaginary_wavenumber_cm⁻¹": 132}, "end": {"hydrogen_is": "H on metal", "hydrogen": [{"nearest_O_Å": 2.409, "its_metals": "Zn at 1.68 Å (4 O), In at 2.03 Å (6 O)", "Bader_charge_e": -0.42}]}, "end_over_the_start_eV": {"r²SCAN": 0.18, "HSE06": 0.19, "DD-PBE0": 0.2, "HISS": 0.21, "HSE06, relaxed": 0.21}, "barrier_eV": {"r²SCAN": 0.88, "HSE06": 0.82, "DD-PBE0": 0.82, "HISS": 0.77, "HSE06, relaxed": 0.82}, "barrier's_range_across_methods": {"eV": 0.11, "percent_of_their_mean": 14}, "zero-point_change_eV": -0.01, "other_saddles_that_slow_it": [{"over_r²SCAN's_highest_eV": {"r²SCAN": 0.0, "HSE06": 0.0, "DD-PBE0": 0.0, "HISS": -0.01}, "imaginary_wavenumber_cm⁻¹": 31, "zero-point_change_eV": 0.04, "prefactor_THz": {"100 °C": 0.22, "250 °C": 0.29, "400 °C": 0.33}}], "rates": {"100 °C": {"prefactor_THz": 4.9, "log10_of_the_rate_per_second": {"HSE06": 0.3, "DD-PBE0": 0.2, "HISS": 1.0, "HSE06, relaxed": 0.2}, "range_in_decades": 0.8, "H's_rate_over_D's": 0.9}, "250 °C": {"prefactor_THz": 4.7, "log10_of_the_rate_per_second": {"HSE06": 3.6, "DD-PBE0": 3.5, "HISS": 4.1, "HSE06, relaxed": 3.5}, "range_in_decades": 0.6, "H's_rate_over_D's": 1.0}, "400 °C": {"log10_of_the_rate_per_second": {"DD-PBE0": 5.3, "HISS": 5.8, "HSE06, relaxed": 5.3}, "range_in_decades": 0.5, "H's_rate_over_D's": 1.0}}, "notes": ["At the saddle, in r²SCAN, the highest filled level lies over the conduction edge or within 0.3 eV of it, so in a larger cell the band may take its electrons.", "At the end, in r²SCAN, the highest filled level lies over the conduction edge or within 0.3 eV of it, so in a larger cell the band may take its electrons.", "Its rates, and H's over D's (in r²SCAN), count the other saddle given too, while the barrier and the prefactor beside them are those of r²SCAN's highest alone. A height over it is from single points at both saddles, as the search left them, with spin tested only at a narrow gap. Relaxed HSE06 takes HSE06's."]}]}], "note_on_the_runs": "A run of rough relaxations has up to four, with the time of all and the steps of the longest.", "run_times": ["rough r²SCAN relaxations of a search, in our DFT code, 10 runs (163 atoms): 131 to 593 s each on 8 vCPUs (AMD EPYC).", "rough r²SCAN bands, with their saddles and descents, in our DFT code, 45 runs (163 atoms): 168 to 1,932 s each on 8 vCPUs (AMD EPYC).", "r²SCAN saddle search and single point, in our DFT code, 6 runs (163 atoms): 199 to 541 s each on 8 vCPUs (AMD EPYC).", "single points in HSE06, DD-PBE0, HISS, with the search for lower states, in our DFT code, 10 runs (163 atoms): 37 to 93 s each on one H200.", "HSE06 saddle search and single point, in our DFT code, 5 runs (163 atoms): 28 to 35 s each on one H200.", "r²SCAN relaxation and single point, in our DFT code, 5 runs (163 atoms): 213 to 278 s each on 8 vCPUs (AMD EPYC).", "HSE06 relaxation and single point, in our DFT code, 5 runs (163 atoms): 19 to 28 s each on one H200.", "the whole cell's rough r²SCAN force constants, by finite differences, in our DFT code, 7 runs (163 atoms): 169 to 218 s each on one H200.", "the whole cell's rough r²SCAN force constants, by finite differences, in our DFT code (163 atoms): 243 s on one H100.", "single points in r²SCAN, HSE06, DD-PBE0, HISS, with the search for lower states, in our DFT code, 4 runs (163 atoms): 44 to 101 s each on one H100."]}